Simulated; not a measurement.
{"formula": "MoCr2Si6", "space_group": "C222", "property": "Seebeck coefficient against doping and temperature", "of": {"carriers": "holes"}, "method": {"name": "Boltzmann equation at a constant relaxation time, on r²SCAN's bands with spin–orbit coupling", "program": "The DFT code and BoltzTraP2 26.3.1", "known_error": "In our tests on 18 doped crystals with gaps under 1 eV in r²SCAN, it missed 76 measured coefficients by 24 μV/K in the median, and nine in ten by under 100."}, "notes": ["BoltzTraP2 interpolated the bands from 346 k-points that symmetry leaves distinct, and misses further points near the edges by about 1 meV.", "In an intermetallic compound of a transition metal, HSE06 can make the gap far too wide.", "Each mass is that of one parabolic band with as many holes and the same conductivity or Seebeck coefficient. Those are of the holes alone, and count the undoped crystal's own among them.", "The values without an axis are for grains of all orientations side by side.", "While one sign of carrier conducts, the coefficient depends on how the relaxation time changes with energy, and not on its length. The second set of values has scattering in proportion to the density of states, which in doped crystals missed measurements by more, nearly always falling short, and sometimes had the wrong sign.", "Doping only moves the Fermi level in the static crystal's bands, which is crude at 10²¹ per cm³. Phonon drag and polarons are left out, and whether the crystal can be so doped or so heated isn't calculated.", "The remaining notes are on the crystal's structure and ground state.", "r²SCAN puts the magnetic metals Cr, Fe and Co too low in energy beside many of their compounds, so one that has been made can seem unstable, most of all where that element is among its competing phases.", "In an intermetallic compound, boride, carbide or silicide of a transition metal, the gap in r²SCAN can be too wide as well as too narrow."], "caution": "Some of these results are doubtful; see the notes after them.", "structure": {"cell": {"a": 4.468, "b": 7.693, "c": 6.399}, "sites": [["Mo", "2a", 0, 0, 0], ["Cr", "4k", 0.25, 0.25, 0.6649], ["Si", "4g", 0, 0.3335, 0], ["Si", "8l", 0.2442, 0.4154, 0.3392]], "relaxed_in": "r²SCAN", "starting_structure": "a calculated one from the Alexandria database"}, "values": {"net_doping_per_cm3": [1e+18, 1e+19, 1e+20, 1e+21], "seebeck_coefficient_microvolt_per_K": {"300 K": [533, 338, 162, 71], "600 K": [125, 398, 273, 132], "900 K": [88, 144, 302, 174]}, "seebeck_coefficient_with_scattering_by_density_of_states_microvolt_per_K": {"300 K": [467, 272, 97, 9], "600 K": [138, 319, 177, 41], "900 K": [88, 124, 208, 81]}, "seebeck_coefficient_by_axis_microvolt_per_K": {"a": {"300 K": [529, 333, 156, 53], "600 K": [-31, 343, 250, 101], "900 K": [-86, -26, 239, 145]}, "b": {"300 K": [528, 333, 157, 57], "600 K": [9, 357, 256, 107], "900 K": [-21, 38, 259, 150]}, "c": {"300 K": [539, 344, 169, 87], "600 K": [368, 455, 296, 154], "900 K": [321, 345, 351, 193]}}, "conductivity_over_relaxation_time_1e18_per_ohm_m_s": {"300 K": [0.033, 0.33, 3.1, 24], "600 K": [0.14, 0.31, 2.7, 22], "900 K": [1.0, 1.1, 2.5, 20]}, "conductivity_over_relaxation_time_by_axis_1e18_per_ohm_m_s": {"a": {"300 K": [0.03, 0.3, 2.8, 18], "600 K": [0.15, 0.27, 2.2, 15], "900 K": [1.1, 1.1, 1.9, 13]}, "b": {"300 K": [0.026, 0.26, 2.4, 17], "600 K": [0.12, 0.23, 2.0, 14], "900 K": [0.86, 0.87, 1.7, 12]}, "c": {"300 K": [0.042, 0.42, 4.1, 37], "600 K": [0.15, 0.42, 3.9, 37], "900 K": [1.2, 1.3, 3.9, 34]}}, "undoped_seebeck_coefficient_microvolt_per_K": {"300 K": -27, "600 K": 36, "900 K": 82}, "undoped_seebeck_coefficient_with_scattering_by_density_of_states_microvolt_per_K": {"300 K": 50, "600 K": 69, "900 K": 83}, "undoped_seebeck_coefficient_by_axis_microvolt_per_K": {"a": {"300 K": -182, "600 K": -121, "900 K": -92}, "b": {"300 K": -185, "600 K": -80, "900 K": -27}, "c": {"300 K": 320, "600 K": 312, "900 K": 318}}, "undoped_conductivity_over_relaxation_time_1e18_per_ohm_m_s": {"300 K": 0.00074, "600 K": 0.14, "900 K": 1.0}, "undoped_conductivity_over_relaxation_time_by_axis_1e18_per_ohm_m_s": {"a": {"300 K": 0.00082, "600 K": 0.15, "900 K": 1.1}, "b": {"300 K": 0.00072, "600 K": 0.12, "900 K": 0.86}, "c": {"300 K": 0.00069, "600 K": 0.14, "900 K": 1.2}}, "undoped_carriers_of_each_sign_per_cm3": {"300 K": 1.1e+16, "600 K": 2.6e+18, "900 K": 2.7e+19}, "fermi_level_below_the_valence_band_top_eV": {"300 K": [-0.09, -0.03, 0.04, 0.19], "600 K": [-0.2, -0.13, -0.01, 0.16], "900 K": [-0.19, -0.18, -0.09, 0.12]}, "conductivity_mass_in_electron_masses": {"300 K": [0.86, 0.87, 0.91, 1.2], "600 K": [1.0, 1.0, 1.1, 1.3], "900 K": [1.2, 1.2, 1.3, 1.4]}, "seebeck_mass_in_electron_masses": {"300 K": [1.4, 1.4, 1.5, 2.5], "600 K": [1.8, 1.8, 1.9, 2.5], "900 K": [2.2, 2.2, 2.3, 2.6]}, "highest_power_factor_over_relaxation_time_1e10_W_per_m_K2_s": {"300 K": 12, "600 K": 38, "900 K": 60}, "doping_at_that_power_factor_per_cm3": {"300 K": 1e+21, "600 K": 1e+21, "900 K": 1e+21}, "seebeck_coefficient_at_that_power_factor_microvolt_per_K": {"300 K": 71, "600 K": 132, "900 K": 174}, "with_a_coefficient_of_at_least_100_microvolt_per_K": {"highest_power_factor_over_relaxation_time_1e10_W_per_m_K2_s": {"300 K": 10}, "doping_at_that_power_factor_per_cm3": {"300 K": 4e+20}, "seebeck_coefficient_at_that_power_factor_microvolt_per_K": {"300 K": 100}}, "gap_of_these_bands_eV": 0.43}, "ground_state": {"method": "r²SCAN", "program": "dft", "energy_above_hull_meV_per_atom": 48, "magnetic_order": "none"}, "notes_on_the_results": {"notes": ["The undoped crystal's own electrons and holes change the coefficient by 10 μV/K or more up to 10¹⁹ per cm³ at 600 K and up to 10²⁰ at 900 K, and the second set's often at heavier doping and lower temperature too. Those values hang on the gap, and on giving electrons and holes the same relaxation time. HSE06 gives these bands a gap of 1.10 eV.", "The bands have a gap of 0.43 eV, against a gap of 0.43 eV without spin–orbit coupling.", "Within 0.3 eV of their top, the valence bands have maxima at the zone-boundary point k = (0.5, 0.5, 0.5) (2 valleys), at the zone-boundary point k = (0, 1, 0.5) (one valley, 0.10 eV lower), at a point near k = (0, 0.02, 0.37) (2 valleys, in one spin–orbit branch, 0.22 eV lower) and at a point near k = (0, 0, 0.37) (2 valleys, in one spin–orbit branch, 0.24 eV lower). Here k is in the reciprocal axes of the conventional cell. Valleys with a barrier of under 15 meV between them count as one. Where the coupling parts the spins, a valley that is named for a point may lie beside it.", "The undoped values hang on the gap, and the coefficient above all on the assumption that electrons and holes have the same relaxation time. At 300 K the two sets disagree even in its sign, so the bands alone don't settle it. At 300 K they hold only for a perfect crystal, since a real one's defects can outnumber so few carriers.", "The highest power factor is sought among the dopings of 10¹⁷ to 10²¹ per cm³ that give the coefficient the carriers' own sign, and leave the Fermi level within 0.5 eV of the gap. At 300, 600 and 900 K it is still rising at one of those limits. At 300 K its coefficient is under 100 μV/K in size, so the carriers' own conduction of heat would leave a poor thermoelectric."]}, "run_times": {"this_property": ["r²SCAN+SOC single point with band energies, 3 runs (9 atoms, 180 k-points): from 19 s (bands at 41 k-points) to 55 s (bands at 267 k-points) on 16 vCPUs (Intel Xeon), summing to 1.7 min.", "BoltzTraP2, band interpolation and Boltzmann transport (9 atoms, 18 bands, 346 irreducible k-points): 13 s on 4 vCPUs (AMD EPYC).", "BoltzTraP2, band interpolation and search for valleys (9 atoms, 18 bands, 346 irreducible k-points): 6 s on 4 vCPUs (AMD EPYC).", "Together these used 28 vCPU-minutes."]}}